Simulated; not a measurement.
{"material": "amorphous Mg₀.₉Y₀.₁O₁.₀₅ on GaN", "family": "amorphous insulators on GaN and silicon carbide", "design": {"channel": "GaN", "host": "Mg", "guest": "Y", "share": 0.1, "nitrogen": 0}, "what": "one cell of amorphous Mg₀.₉Y₀.₁O₁.₀₅", "formula": "Mg56Y6O65", "method": "Quenched from the melt with the learned potential PET-MAD, which also gave the vibrations, and relaxed with its cell in r²SCAN (our DFT code). The gap with vibrations is from one snapshot, so its difference from the gap at rest is noisy. A gap is at Γ. It passes over one filled level for every 20 anions, and up to as many empty ones that are spread over fewer than ten atoms. The optical permittivity is from r²SCAN in VASP.", "check_against_measurements": {"summary": "Barriers for holes were compared with 18 photoemission values from three groups, mostly of simple oxides on GaN. A change of insulator within one group's values was 0.63 eV off, against 1.03 eV for predicting no change, but among the metal oxides alone it was hardly better than predicting no change. Barriers for electrons failed the same check (1.6 eV off, no better than no change), and oxynitrides, the interface's own dipole and the other properties are unchecked.", "properties": {"barrier for holes": {"bar": "missed, with an error in a change of 0.63 eV, where 0.5 was allowed and predicting no change gives 1.03", "least_change_taken_as_resolved": "0.65 eV"}}, "failed": {"barrier for electrons": "an error in a change of 1.63 eV, against a bar of 0.50 and 1.60 for predicting no change"}}, "known_limit": "Against 12 measured cases on GaN and SiC, ten of this method's conduction edges were within about 0.8 eV, as often high as low. MgO's was about 3 eV too low, and that of an oxide of Al and Ti 1.5 eV too high. So a change in the barrier for electrons between insulators was no better than predicting none.", "caveats": ["By our own rule, a cell is partly crystallised if its cations' strongest Bragg peak is over half a perfect crystal's. Glassy ones have 0.15 to 0.4 of it, and some lie between.", "The hybrid's gaps of these glasses can miss those of real films by about 2 eV either way. Silica's is 9.9 eV against a measured 8.9 (Afanas'ev and Stesmans, 2000), and MgO's barriers on GaN are 2.3 eV for holes and 0.1 for electrons, against a measured 1.2 and 2.8 (Supardan and colleagues, 2019)."], "quench_ps": 13.8, "partly_crystallised": false, "density_g_cm3": 3.243, "optical_permittivity_zz": 3.03, "gap_ev": {"r2scan": 3.564, "hse06": 4.509, "dielectric_dependent_pbe0": 5.993, "dielectric_dependent_pbe0_with_vibrations": 5.843}, "cations": {"Mg": {"anions_around": 4.536, "median_bond_angstrom": 2.022}, "Y": {"anions_around": 6.0, "median_bond_angstrom": 2.28}}, "largest_force_left_ev_angstrom": 0.018, "structure_from_learned_potential": {"lattice_angstrom": [[11.492, 0.0, 0.0], [0.0, 11.492, 0.0], [0.0, 0.0, 11.492]], "sites_fractional": [["Mg", 0.8397, 0.7271, 0.6068], ["O", 0.2055, 0.805, 0.802], ["Mg", 0.3832, 0.9112, 0.1349], ["O", 0.2249, 0.5284, 0.9063], ["Mg", 0.242, 0.4614, 0.6002], ["Mg", 0.4873, 0.3079, 0.0431], ["Mg", 0.7179, 0.6628, 0.2554], ["Mg", 0.0124, 0.5241, 0.6899], ["Mg", 0.3703, 0.2815, 0.4053], ["O", 0.0222, 0.2185, 0.4065], ["O", 0.9452, 0.5975, 0.5485], ["O", 0.9136, 0.8364, 0.7234], ["Mg", 0.2999, 0.2275, 0.6738], ["Mg", 0.1172, 0.6553, 0.4916], ["O", 0.3607, 0.7871, 0.2738], ["Mg", 0.1408, 0.0426, 0.8237], ["O", 0.8647, 0.2727, 0.2041], ["Mg", 0.808, 0.4146, 0.2998], ["O", 0.9863, 0.4539, 0.3542], ["Mg", 0.2683, 0.6438, 0.7865], ["O", 0.4734, 0.4625, 0.9634], ["O", 0.6047, 0.3944, 0.7149], ["O", 0.2482, 0.2546, 0.518], ["Mg", 0.02, 0.8969, 0.387], ["O", 0.9077, 0.1075, 0.714], ["O", 0.073, 0.8174, 0.5503], ["Mg", 0.8529, 0.6464, 0.9245], ["O", 0.0319, 0.4241, 0.0692], ["O", 0.9895, 0.6202, 0.8249], ["O", 0.8705, 0.6031, 0.2146], ["O", 0.5292, 0.8932, 0.0393], ["Mg", 0.0335, 0.2581, 0.2417], ["Mg", 0.4808, 0.4838, 0.7843], ["O", 0.2805, 0.9908, 0.9141], ["Y", 0.852, 0.3645, 0.0272], ["O", 0.8949, 0.9973, 0.4707], ["Mg", 0.0687, 0.7471, 0.7137], ["Mg", 0.2216, 0.8372, 0.9695], ["O", 0.3681, 0.0594, 0.2197], ["O", 0.4359, 0.6453, 0.7843], ["O", 0.7811, 0.7303, 0.4321], ["O", 0.7636, 0.5107, 0.9348], ["Mg", 0.7537, 0.0631, 0.6718], ["O", 0.13, 0.0465, 0.6485], ["Mg", 0.0253, 0.5324, 0.2034], ["Mg", 0.2079, 0.9166, 0.5572], ["O", 0.8874, 0.4011, 0.6955], ["Y", 0.6121, 0.317, 0.5332], ["Mg", 0.21, 0.0192, 0.2531], ["O", 0.0512, 0.7268, 0.3234], ["Mg", 0.9175, 0.4113, 0.5212], ["O", 0.3469, 0.3923, 0.7173], ["Mg", 0.2599, 0.4827, 0.2632], ["O", 0.0826, 0.3897, 0.5971], ["Mg", 0.8066, 0.9983, 0.1919], ["Mg", 0.5501, 0.4239, 0.2707], ["Mg", 0.3303, 0.5556, 0.0355], ["Y", 0.723, 0.9137, 0.416], ["O", 0.5365, 0.9472, 0.4012], ["O", 0.0106, 0.9895, 0.9297], ["O", 0.7667, 0.7928, 0.9237], ["O", 0.2336, 0.3193, 0.2877], ["O", 0.4177, 0.5324, 0.2273], ["Mg", 0.3536, 0.1405, 0.8979], ["Mg", 0.9329, 0.8431, 0.896], ["O", 0.184, 0.5857, 0.1531], ["O", 0.7038, 0.0185, 0.8294], ["Mg", 0.6748, 0.8103, 0.0661], ["Mg", 0.9726, 0.9669, 0.6251], ["O", 0.1687, 0.6088, 0.6539], ["O", 0.6812, 0.6911, 0.6608], ["O", 0.4909, 0.1765, 0.4601], ["Mg", 0.6909, 0.8509, 0.7686], ["Mg", 0.1351, 0.1291, 0.4917], ["Y", 0.0115, 0.2611, 0.7323], ["Mg", 0.4551, 0.6893, 0.1748], ["Mg", 0.4244, 0.8276, 0.4256], ["Mg", 0.3108, 0.2151, 0.1724], ["O", 0.2392, 0.5291, 0.4329], ["O", 0.1291, 0.1493, 0.1437], ["O", 0.6106, 0.6609, 0.1185], ["O", 0.4954, 0.2572, 0.2141], ["Mg", 0.654, 0.6292, 0.497], ["O", 0.7501, 0.2748, 0.8853], ["O", 0.3548, 0.7283, 0.0298], ["Mg", 0.9306, 0.7734, 0.1801], ["Mg", 0.6063, 0.231, 0.802], ["O", 0.6332, 0.1698, 0.6466], ["Mg", 0.6958, 0.2136, 0.1817], ["Mg", 0.0799, 0.5787, 0.9754], ["O", 0.4935, 0.6848, 0.4909], ["O", 0.7583, 0.8345, 0.2117], ["Y", 0.847, 0.1067, 0.9095], ["Mg", 0.1984, 0.7453, 0.221], ["O", 0.6714, 0.3864, 0.1377], ["O", 0.6816, 0.9305, 0.5998], ["O", 0.5139, 0.1785, 0.9363], ["O", 0.7181, 0.0912, 0.3104], ["O", 0.3051, 0.2829, 0.0159], ["O", 0.1921, 0.2246, 0.8217], ["O", 0.9668, 0.9456, 0.2169], ["O", 0.1966, 0.8947, 0.131], ["O", 0.9777, 0.2498, 0.9228], ["Mg", 0.5147, 0.0941, 0.3114], ["Mg", 0.5975, 0.032, 0.9643], ["Mg", 0.0638, 0.998, 0.0888], ["O", 0.678, 0.5238, 0.3569], ["Mg", 0.4749, 0.7683, 0.9139], ["O", 0.9911, 0.7301, 0.0238], ["Y", 0.5098, 0.0319, 0.5854], ["O", 0.4752, 0.412, 0.4337], ["O", 0.7872, 0.3178, 0.4513], ["O", 0.3686, 0.8809, 0.5847], ["O", 0.1682, 0.987, 0.4071], ["O", 0.5133, 0.8653, 0.7806], ["Mg", 0.4095, 0.564, 0.4143], ["Mg", 0.6244, 0.5167, 0.0318], ["O", 0.7345, 0.084, 0.0666], ["Mg", 0.914, 0.6281, 0.3839], ["Mg", 0.2816, 0.3758, 0.8713], ["Mg", 0.1291, 0.3575, 0.4299], ["Mg", 0.123, 0.268, 0.0086], ["Mg", 0.7529, 0.4212, 0.7888], ["Mg", 0.3529, 0.9262, 0.7626], ["Mg", 0.8579, 0.1637, 0.4011], ["Mg", 0.5073, 0.7383, 0.659], ["O", 0.3902, 0.0972, 0.726]]}, "structure_after_r2scan": {"lattice_angstrom": [[11.424, 0.397, -0.038], [0.397, 11.533, -0.032], [-0.038, -0.032, 11.419]], "sites_fractional": [["Mg", 0.8292, 0.755, 0.5988], ["O", 0.1602, 0.8041, 0.832], ["Mg", 0.3641, 0.9446, 0.0761], ["O", 0.2154, 0.5415, 0.9101], ["Mg", 0.2376, 0.4757, 0.6116], ["Mg", 0.4803, 0.3045, 0.0415], ["Mg", 0.7154, 0.6529, 0.2671], ["Mg", 0.9922, 0.5189, 0.6812], ["Mg", 0.3693, 0.2812, 0.3999], ["O", 0.0182, 0.2163, 0.4245], ["O", 0.9556, 0.6326, 0.5601], ["O", 0.9015, 0.8512, 0.7272], ["Mg", 0.3102, 0.2471, 0.6757], ["Mg", 0.1182, 0.6683, 0.4991], ["O", 0.3586, 0.7234, 0.3247], ["Mg", 0.14, 0.9762, 0.8364], ["O", 0.8722, 0.2642, 0.1962], ["Mg", 0.8077, 0.4085, 0.2916], ["O", 0.9856, 0.4418, 0.3589], ["Mg", 0.2638, 0.6593, 0.7984], ["O", 0.472, 0.444, 0.9347], ["O", 0.6208, 0.4622, 0.6487], ["O", 0.2589, 0.2428, 0.5166], ["Mg", 0.0255, 0.9022, 0.3933], ["O", 0.9076, 0.1118, 0.7102], ["O", 0.0816, 0.832, 0.5607], ["Mg", 0.7867, 0.647, 0.8371], ["O", 0.0222, 0.4332, 0.0549], ["O", 0.9613, 0.6244, 0.8187], ["O", 0.8764, 0.6022, 0.2245], ["O", 0.5271, 0.8895, 0.0435], ["Mg", 0.0352, 0.2561, 0.2539], ["Mg", 0.4915, 0.4965, 0.7646], ["O", 0.2945, 0.9943, 0.9148], ["Y", 0.8426, 0.371, 0.0133], ["O", 0.8887, 0.9927, 0.476], ["Mg", 0.0486, 0.741, 0.7092], ["Mg", 0.1818, 0.7883, 0.0057], ["O", 0.3718, 0.0641, 0.2045], ["O", 0.4341, 0.6583, 0.7922], ["O", 0.7636, 0.7187, 0.4371], ["O", 0.7373, 0.5083, 0.9077], ["Mg", 0.7576, 0.0726, 0.6532], ["O", 0.137, 0.0479, 0.666], ["Mg", 0.0333, 0.522, 0.2032], ["Mg", 0.2176, 0.9173, 0.5703], ["O", 0.8868, 0.3866, 0.6803], ["Y", 0.6104, 0.3302, 0.5071], ["Mg", 0.2272, 0.0144, 0.2616], ["O", 0.0486, 0.7312, 0.3388], ["Mg", 0.9243, 0.3549, 0.5084], ["O", 0.3618, 0.4047, 0.7075], ["Mg", 0.2912, 0.4792, 0.2754], ["O", 0.0921, 0.3908, 0.6035], ["Mg", 0.8056, 0.9881, 0.1804], ["Mg", 0.553, 0.425, 0.2579], ["Mg", 0.3147, 0.5539, 0.0471], ["Y", 0.7204, 0.9087, 0.4029], ["O", 0.5313, 0.9442, 0.3913], ["O", 0.0043, 0.9764, 0.9452], ["O", 0.7667, 0.7953, 0.9275], ["O", 0.2312, 0.3233, 0.2897], ["O", 0.427, 0.5117, 0.1731], ["Mg", 0.3404, 0.1556, 0.8992], ["Mg", 0.9377, 0.8174, 0.908], ["O", 0.1895, 0.5794, 0.1755], ["O", 0.6948, 0.0368, 0.8174], ["Mg", 0.6752, 0.7967, 0.0707], ["Mg", 0.9776, 0.9697, 0.6295], ["O", 0.1733, 0.6225, 0.6623], ["O", 0.7002, 0.7001, 0.6909], ["O", 0.5018, 0.1822, 0.4393], ["Mg", 0.7011, 0.8707, 0.7725], ["Mg", 0.1458, 0.1288, 0.5005], ["Y", 0.0288, 0.2481, 0.7341], ["Mg", 0.4478, 0.6831, 0.1781], ["Mg", 0.4374, 0.8216, 0.441], ["Mg", 0.2932, 0.2153, 0.1681], ["O", 0.2339, 0.5302, 0.4437], ["O", 0.1323, 0.149, 0.1502], ["O", 0.6085, 0.6567, 0.1243], ["O", 0.5229, 0.2536, 0.2042], ["Mg", 0.6594, 0.601, 0.5304], ["O", 0.7331, 0.2722, 0.8774], ["O", 0.3487, 0.7243, 0.035], ["Mg", 0.9358, 0.7657, 0.1906], ["Mg", 0.5949, 0.1892, 0.8066], ["O", 0.6326, 0.1928, 0.6376], ["Mg", 0.7002, 0.213, 0.173], ["Mg", 0.053, 0.5767, 0.9609], ["O", 0.5032, 0.6819, 0.5225], ["O", 0.7616, 0.8293, 0.2133], ["Y", 0.8491, 0.1051, 0.9011], ["Mg", 0.1992, 0.7351, 0.2476], ["O", 0.6852, 0.3964, 0.135], ["O", 0.6809, 0.936, 0.593], ["O", 0.5032, 0.1639, 0.9478], ["O", 0.7175, 0.0816, 0.2997], ["O", 0.2999, 0.295, 0.0217], ["O", 0.2071, 0.2582, 0.8202], ["O", 0.9653, 0.9467, 0.2278], ["O", 0.2039, 0.8906, 0.1464], ["O", 0.977, 0.2454, 0.9177], ["Mg", 0.5239, 0.0935, 0.2898], ["Mg", 0.6009, 0.02, 0.9676], ["Mg", 0.061, 0.0017, 0.1033], ["O", 0.6736, 0.5108, 0.365], ["Mg", 0.4709, 0.7692, 0.9237], ["O", 0.0245, 0.7329, 0.0418], ["Y", 0.5135, 0.0498, 0.568], ["O", 0.4515, 0.4239, 0.4027], ["O", 0.7836, 0.2993, 0.4332], ["O", 0.3836, 0.8977, 0.5987], ["O", 0.1788, 0.985, 0.4148], ["O", 0.5286, 0.8689, 0.8017], ["Mg", 0.4001, 0.5858, 0.441], ["Mg", 0.6064, 0.5136, 0.0248], ["O", 0.7374, 0.0788, 0.057], ["Mg", 0.9163, 0.62, 0.3947], ["Mg", 0.3044, 0.3963, 0.872], ["Mg", 0.1399, 0.3703, 0.4357], ["Mg", 0.1209, 0.287, 0.9979], ["Mg", 0.7405, 0.3991, 0.7637], ["Mg", 0.388, 0.9598, 0.7678], ["Mg", 0.858, 0.146, 0.3863], ["Mg", 0.5188, 0.7489, 0.6785], ["O", 0.4152, 0.1203, 0.7291]]}, "run_times": ["r²SCAN and HSE06 on the channel's crystal in our DFT code (4 atoms): 11 s on 16 vCPUs (Intel Xeon).", "melt, quench and vibrations of the glass with PET-MAD, 6 runs (127 atoms): 1,212 to 2,663 s each on 4 vCPUs (AMD EPYC, Intel Xeon).", "r²SCAN relaxation of the glass in our DFT code, 6 runs (127 atoms): 217 to 821 s each on 16 vCPUs (Intel Xeon).", "levels of the glass in our DFT code, once with HSE06 and twice with dielectric-dependent PBE0, 6 runs (127 atoms): 315 to 1,377 s each on 16 vCPUs (AMD EPYC, Intel Xeon).", "melt and quench of the insulator on the channel with PET-MAD, 10 runs (310 atoms): 1,360 to 2,900 s each on 16 vCPUs (AMD EPYC, Intel Xeon).", "r²SCAN relaxation of the stack in our DFT code, 10 runs (400 atoms): 349 to 576 s each on 16 vCPUs (AMD EPYC, Intel Xeon)."]}